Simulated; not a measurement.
{"formula": "C14H8Cl4K2O5", "space_group": "C2/c", "property": "one free layer's structure and bands, and the energy to peel it off the crystal", "method": {"name": "r²SCAN+rVV10, with HSE06 for the gap that is marked so", "program": "dft", "known_error": "In our tests its exfoliation energies lay within the wide scatter of measurements for three crystals and 35% under the one measurement for a fourth, the gaps of 11 monolayers were on average a fifth narrower than tunnelling spectra give on a substrate (which itself narrows them), and the ionisation energies of three dichalcogenides were within 0.15 eV of the usual values on a substrate, so that with the narrow gaps their affinities came out 0.4 to 0.6 eV too large, while wide-gap BN's ionisation energy was 1.5 eV too small. Those tests were all without HSE06."}, "notes": ["X lies along the layer's a, and Y along its b.", "The layer's values leave out spin–orbit coupling.", "The shortest contact between the crystal's layers is H–Cl.", "The layer was relaxed with about 14 Å of vacuum between its images, keeping its symmetry, and wasn't tested for distortions or unstable vibrations. Its cell is converged to about 0.3% by its stress, with any steps made between relaxations in fixed cells.", "The space group and the ground state are the bulk crystal's, as are the sizes of the errors in the later notes, though their warnings about the method hold for the layer too.", "The remaining notes are on the crystal's structure and ground state.", "The gap in r²SCAN+rVV10 is typically 20 to 30% too narrow, by our tests."], "caution": "Some of these results are doubtful; see the notes after them.", "structure": {"free_layer": {"layer_group_in_its_standard_setting": "p2/b11", "cell": {"a": 4.037, "b": 12.817, "gamma": 90.0}, "columns": ["element", "x", "y", "height_Å"], "atoms": [["K", 0.291, 0.1107, -1.018], ["K", 0.709, 0.6107, -1.018], ["K", 0.291, 0.3893, 1.018], ["K", 0.709, 0.8893, 1.018], ["H", 0.2787, 0.5716, -6.457], ["H", 0.7213, 0.0716, -6.457], ["H", 0.2564, 0.7723, -6.057], ["H", 0.7436, 0.2723, -6.057], ["H", 0.4545, 0.7634, -3.72], ["H", 0.5455, 0.2634, -3.72], ["H", 0.1287, 0.7774, -0.712], ["H", 0.8713, 0.2774, -0.712], ["H", 0.1287, 0.7226, 0.712], ["H", 0.8713, 0.2226, 0.712], ["H", 0.4545, 0.7366, 3.72], ["H", 0.5455, 0.2366, 3.72], ["H", 0.2564, 0.7277, 6.057], ["H", 0.7436, 0.2277, 6.057], ["H", 0.2787, 0.9284, 6.457], ["H", 0.7213, 0.4284, 6.457], ["C", 0.4796, 0.9223, -6.396], ["C", 0.5204, 0.4223, -6.396], ["C", 0.3411, 0.5044, -5.854], ["C", 0.6589, 0.0044, -5.854], ["C", 0.4025, 0.8349, -5.636], ["C", 0.5975, 0.3349, -5.636], ["C", 0.2434, 0.499, -4.524], ["C", 0.7566, 0.999, -4.524], ["C", 0.4883, 0.3308, -4.326], ["C", 0.5117, 0.8308, -4.326], ["C", 0.3116, 0.4121, -3.728], ["C", 0.6884, 0.9121, -3.728], ["C", 0.2097, 0.3979, -2.288], ["C", 0.7903, 0.8979, -2.288], ["C", 0.2097, 0.1021, 2.288], ["C", 0.7903, 0.6021, 2.288], ["C", 0.3116, 0.0879, 3.728], ["C", 0.6884, 0.5879, 3.728], ["C", 0.4883, 0.1692, 4.326], ["C", 0.5117, 0.6692, 4.326], ["C", 0.2434, 0.001, 4.524], ["C", 0.7566, 0.501, 4.524], ["C", 0.4025, 0.6651, 5.636], ["C", 0.5975, 0.1651, 5.636], ["C", 0.3411, 0.9956, 5.854], ["C", 0.6589, 0.4956, 5.854], ["C", 0.4796, 0.5777, 6.396], ["C", 0.5204, 0.0777, 6.396], ["O", 0.1377, 0.3059, -1.95], ["O", 0.8623, 0.8059, -1.95], ["O", 0.2102, 0.4755, -1.516], ["O", 0.7898, 0.9755, -1.516], ["O", 0.2743, 0.75, 0.0], ["O", 0.7257, 0.25, 0.0], ["O", 0.2102, 0.0245, 1.516], ["O", 0.7898, 0.5245, 1.516], ["O", 0.1377, 0.1941, 1.95], ["O", 0.8623, 0.6941, 1.95], ["Cl", 0.3478, 0.9302, -8.037], ["Cl", 0.6522, 0.4302, -8.037], ["Cl", 0.0268, 0.6067, -3.925], ["Cl", 0.9732, 0.1067, -3.925], ["Cl", 0.0268, 0.8933, 3.925], ["Cl", 0.9732, 0.3933, 3.925], ["Cl", 0.3478, 0.5698, 8.037], ["Cl", 0.6522, 0.0698, 8.037]], "relaxed_in": "r²SCAN+rVV10"}, "bulk_crystal": {"cell": {"a": 31.511, "b": 4.124, "c": 12.873, "beta": 94.52}, "sites": [["K", "8f", 0.0325, 0.2235, 0.3938], ["H", "8f", 0.0219, 0.3519, 0.7247], ["H", "8f", 0.1129, 0.057, 0.7583], ["H", "8f", 0.187, 0.2615, 0.7707], ["H", "8f", 0.2066, 0.2095, 0.9809], ["C", "8f", 0.071, 0.2874, 0.1127], ["C", "8f", 0.1168, 0.1814, 0.1124], ["C", "8f", 0.1336, -0.0001, 0.6976], ["C", "8f", 0.1439, 0.2496, 0.0346], ["C", "8f", 0.175, 0.1142, 0.7053], ["C", "8f", 0.186, 0.1466, 0.0412], ["C", "8f", 0.2009, 0.0373, 0.6265], ["O", "4e", 0, 0.792, 0.25], ["O", "8f", 0.0475, 0.2779, 0.029], ["O", "8f", 0.0591, 0.3701, 0.2002], ["Cl", "8f", 0.1273, 0.4753, 0.9243], ["Cl", "8f", 0.2469, 0.3258, 0.3651]], "relaxed_in": "r²SCAN+rVV10", "starting_structure": "a measured one from the Crystallography Open Database"}}, "values": {"exfoliation_energy_meV_per_Å2": 16.4, "exfoliation_energy_meV_per_atom": 13, "layer_band_gap_eV": 3.92, "layer_gap_is_direct": null, "layer_least_direct_gap_eV": 3.98, "layer_least_direct_gap_at": "Γ", "layer_band_gap_hse06_eV": 4.76, "layer_ionisation_energy_eV": 6.49, "layer_electron_affinity_eV": 2.57, "layer_magnetic_order": "none", "layer_thickness_between_outermost_nuclei_Å": 16.07, "layer_strain_when_freed_percent": {"least": -2.1, "greatest": -0.4}, "layer_spacing_in_the_crystal_Å": 15.71, "shortest_contact_between_layers_Å": 2.75}, "ground_state": {"method": "r²SCAN+rVV10", "program": "dft", "energy_above_hull_meV_per_atom": 253, "magnetic_order": "none"}, "notes_on_the_results": {"notes": ["The layer's gap comes out indirect, with its valence top at X and its conduction bottom at Γ, but by under 0.1 eV, too little for the method to settle.", "In HSE06, by the DFT code, at the same positions and without spin–orbit coupling, the layer's gap is 4.76 eV, indirect by 0.11 eV. The crystal's gap in HSE06 is 4.65 eV."]}, "run_times": {"this_property": ["r²SCAN+rVV10 single point, 11 runs (66 atoms): from 16 s to 24 s (both of those: 24 k-points) on 16 vCPUs (AMD EPYC), summing to 3.7 min.", "r²SCAN+rVV10 relaxation in a fixed cell, 8 runs (66 atoms): from 39 s (12 k-points, cell with vacuum, 6 steps) to 76 s (12 k-points, cell with vacuum, 11 steps) on 16 vCPUs (AMD EPYC), summing to 7.8 min.", "r²SCAN+rVV10 single point with band energies, 2 runs (66 atoms, 12 k-points, cell with vacuum): 50 s (bands at 32 k-points) and 58 s (bands at 40 k-points) on 16 vCPUs (AMD EPYC).", "HSE06 single point with band energies, 2 runs (66 atoms, bands at 2 k-points): 37 s (10 k-points) and 60 s (6 k-points, cell with vacuum) on 32 vCPUs (AMD EPYC).", "Together these used 4.4 vCPU-hours."]}}